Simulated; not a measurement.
{"formula": "In3GaAs4", "space_group": "P-43m", "property": "point defect", "of": {"defect": "Si on Ga's site"}, "method": {"name": "HSE06 supercell at one k-point, with the atoms held where r²SCAN+rVV10 left them after a search in PBEsol, and corrected for its size", "program": "VASP 6.6.1, with our DFT code for the band gap and the permittivities, and pydefect 0.10.1 for the correction", "known_error": "Twenty donors' levels were 0.13 eV from measured ones on average, but the eight deeper than 0.1 eV were 0.3 off and the worst 1.2."}, "notes": ["Charges from +1 to −1 were calculated, in a supercell of 48 atoms whose images lie 10.3 Å apart. There, at one mean-value k-point, away from Γ, VASP relaxed nine defect structures with PBEsol, and then, with r²SCAN+rVV10, the best at each charge that the defect held. A relaxation stops, often at its first step in the second functional, once it is predicted to gain under 4 meV more in the first or 8 meV in the second, and that gain is counted. One that runs out of steps may have up to 50 meV left. The size correction (after Kumagai and Oba) uses a static permittivity of 14.5, from our DFT code's perturbation theory with r²SCAN. That functional gives this crystal a direct gap of only 0.28 eV, so the permittivity is a rough one, from a coarse k-mesh that avoids the points of high symmetry.", "A shallow level's depth isn't the hybrid's own, since the model takes its mass and permittivity from the study in r²SCAN."], "caution": "Some of these results are doubtful; see the notes after them.", "structure": {"cell": {"a": 5.973}, "sites": [["In", "3c", 0, 0.5, 0.5], ["Ga", "1a", 0, 0, 0], ["As", "4e", 0.2395, 0.2395, 0.2395]], "relaxed_in": "r²SCAN+rVV10", "starting_structure": "an ordered model of a disordered alloy, made by putting other elements into a structure from the Materials Project or the Crystallography Open Database and relaxing it with the learned potential PET-OMat"}, "values": {"host_band_gap_eV": 0.58, "stable_charges": [1, 0], "transition_levels": [{"charges": "+1/0", "above_valence_band_eV": 0.58, "below_conduction_band_eV": 0.0, "kind": "shallow donor"}]}, "ground_state": {"method": "r²SCAN+rVV10", "program": "our DFT code", "energy_above_hull_meV_per_atom": 15, "magnetic_order": "none"}, "notes_on_the_results": {"notes": ["VASP then ran HSE06 on two of the defect's structures and on the perfect cell, with the atoms held. Those are the states that were stable in r²SCAN or might become so, and the hybrid hasn't tested any other charge. The valence-band top is the perfect cell's highest level, moved by r²SCAN's step from its k-point to the true top, and the gap of 0.6 eV is HSE06's by our DFT code.", "As the Fermi level rises through the gap, the defect's charge goes from +1 to 0. (+1/0) is shallow: no deeper state of its electron was found, and a hydrogen-like model with a calculated band mass of 0.052 free-electron masses binds it by under 0.01 eV. No negative state was found to be stable in the gap.", "Counting from the valence-band top, the study from r²SCAN+rVV10's energies, in the same gap, has (+1/0) shallow, under 0.01 eV from the conduction-band bottom by a hydrogen-like model.", "At a charge of +1, it has 4 As at 2.40 Å, where Ga had 4 As at 2.48 Å.", "In HSE06 some of the charge is in a band at a charge of 0, so that state is left out.", "These further numbers aren't settled. A state at a charge of 0 isn't counted, since some of the charge is in a band. If it is counted, then by HSE06's own states, at +1 and 0, (+1/0) lies 1.08 eV inside the conduction band. The energy of so spread an electron depends on the cell. At its one k-point, the perfect crystal's lowest empty level lies 1.51 eV above the conduction-band bottom, and the electron gains up to 0.10 eV by exchange with itself.", "A DX centre isn't ruled out, since the search has missed that deep state of charge −1 in other such donors. With so narrow a gap in r²SCAN the bands are far from parabolic, so the band mass is rough, and so is a shallow level's depth. Only the nearest neighbours are listed, so longer bonds may be left out.", "The remaining notes are on the crystal's structure and ground state.", "In r²SCAN+rVV10, a gap as narrow as this crystal's is often half the real one, or less."]}, "run_times": {"this_property": ["Our DFT code, r²SCAN single point, 2 runs (8 atoms): 9 s (54 k-points) and 15 s (256 k-points) on 4 vCPUs (Intel Xeon).", "Our DFT code, r²SCAN single point with band energies, 4 runs (8 atoms): from 9 s (5×5×5 k-mesh, bands at 4 k-points) to 16 s (108 k-points, bands at 51 k-points) on 4 vCPUs, summing to 47 s.", "Our DFT code, HSE06 single point with band energies, 2 runs (8 atoms, 5×5×5 k-mesh): 37 s (bands at 1 k-point) and 44 s (bands at 3 k-points) on 16 vCPUs (AMD EPYC).", "Our DFT code, r²SCAN DFPT permittivity and Born charges with their ground state (8 atoms, 54 k-points): 3.3 min on 4 vCPUs (Intel Xeon).", "Our DFT code, r²SCAN DFPT Γ-point phonons with their ground state (8 atoms, 54 k-points): 17 min on 4 vCPUs (Intel Xeon).", "pydefect, finite-size charge corrections, 9 runs: 2 to 3 s each on 4 vCPUs (Intel Xeon), summing to 19 s.", "Its runs, timed or not, include those on the perfect crystal, and the semilocal search for the defect's structures."]}}